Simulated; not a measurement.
{"formula": "Gd(SO4)F", "space_group": "Pnma", "property": "orbital make-up of the electronic states", "method": {"name": "r²SCAN, with Löwdin's projections of the states", "program": "our DFT code", "known_error": "In our tests on 61 crystals, our DFT code and VASP agreed within 0.05 eV on a centre and 1 point on a share nine times in ten, but another choice of orbitals often changes a share by 10 to 60% of itself, and typically moves a centre by 0.1 eV, or by 0.3 for an early metal's d and 0.7 for a metal's p."}, "notes": ["Our DFT code projects the states on free atoms' orbitals, made orthogonal by Löwdin's method, and our own script averages over energy, so counts and shares are approximate.", "A shell's centre is the mean energy of the middle 80% of its filled states, over all its element's atoms, and its marks are the means around their 10% and 90% points. Its count includes its share of the bonds, so a formally empty shell has one too.", "What a shell has below the lowest energy that is counted, as in the 2s bands of N, O and F, is left out, so its count can be short.", "r²SCAN puts Gd's filled 4f states about 3 eV too high, and its empty ones too low.", "Energies are from the valence-band top, and states are counted down to −12 eV. A shell may have gaps between its marks, so its centre is a mean and needn't be a level. Weight in a distant band can pull a mark far out, and the centre too.", "The shares of the highest filled and the lowest empty state are means over any states that are degenerate with them. Those within 0.3 eV can differ, since a flatter band nearby can outweigh that state.", "The rest of the states lies in shells that aren't named, such as most elements' outer s, or in no orbital, as between the atoms. Most metals' empty p shells aren't projected on, so their neighbours' counts and shares take in part of that weight.", "The d shell of Gd is wide enough to take in part of the neighbours' states, so its weight in the filled states can be too high.", "These states are calculated without spin–orbit coupling, which would split Gd 4f.", "The remaining notes are on the crystal's structure and ground state.", "The gap in r²SCAN is typically 20 to 30% too narrow, by our tests.", "r²SCAN can choose the wrong magnetic order, or give one to a crystal that really has none."], "caution": "The crystal's structure or ground state is in some doubt; see the notes after the results.", "values": {"filled_shells": {"Gd 5d": {"electrons_per_atom": 1.1, "centre_eV": -3.61, "lower_mark_eV": -7.3, "upper_mark_eV": -1.1}, "Gd 4f": {"electrons_per_atom": 7.1, "centre_eV": -2.04, "lower_mark_eV": -2.6, "upper_mark_eV": -1.5}, "S 3p": {"electrons_per_atom": 1.2, "centre_eV": -6.04, "lower_mark_eV": -6.5, "upper_mark_eV": -3.7}, "O 2p": {"electrons_per_atom": 4.8, "centre_eV": -2.68, "lower_mark_eV": -6.6, "upper_mark_eV": -0.2}, "F 2p": {"electrons_per_atom": 5.6, "centre_eV": -2.19, "lower_mark_eV": -3.4, "upper_mark_eV": -1.3}}, "shares_within_0.3_eV_of_the_valence_band_top_percent": {"O 2p": 95, "F 2p": 2, "Gd 4f": 1, "Gd 5d": 1, "the rest": 1}, "shares_within_0.3_eV_of_the_conduction_band_bottom_percent": {"Gd 4f": 98, "the rest": 1}, "shares_of_the_highest_filled_state_percent": {"O 2p": 98, "Gd 4f": 1, "the rest": 1}, "shares_of_the_lowest_empty_state_percent": {"Gd 4f": 98, "the rest": 1}}, "structure": {"cell": {"a": 8.449, "b": 7.039, "c": 6.443}, "sites": [["Gd", "4c", 0.0532, 0.25, 0.1496], ["S", "4c", 0.4076, 0.25, 0.8127], ["O", "4c", 0.0177, 0.25, 0.5133], ["O", "4c", 0.243, 0.25, 0.8786], ["O", "8d", 0.0606, 0.5835, 0.1739], ["F", "4c", 0.2927, 0.25, 0.2986]], "relaxed_in": "r²SCAN", "starting_structure": "a calculated one from the Materials Project"}, "ground_state": {"method": "r²SCAN", "program": "our DFT code", "energy_above_hull_meV_per_atom": 0, "magnetic_order": "antiferromagnetic", "kind_of_order_is_decided_in_this_method": false}, "notes_on_the_results": {"notes": ["The remaining notes are on the crystal's structure and ground state.", "The magnetic order is undecided, since the lowest states are too close to rank with confidence.", "The gap depends on the order: in r²SCAN and on the same k-points, another state, with a net moment of 3.5 μB per formula unit, has a gap that is 0.07 eV narrower."]}, "run_times": {"this_property": ["Our DFT code, r²SCAN single point with density of states (28 atoms, 48 k-points, 504-point k-mesh for the density of states, spin-polarised): 3.0 min on 16 vCPUs (AMD EPYC)."]}}